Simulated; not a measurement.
{"material": "amorphous Ta₂O₅ on monolayer WS₂", "family": "amorphous insulators on monolayer channels", "design": {"channel": "WS2", "host": "Ta", "guest": null, "share": 0.4, "nitrogen": 0}, "what": "one periodic stack of amorphous Ta₂O₅ and monolayer WS₂, with two interfaces", "formula": "Ta30W12H8O79S24", "method": "A stack is periodic, with one perfect trigonal prismatic sheet of 12 formula units between the two faces of a film of the insulator. The film was melted and quenched alone by the learned potential PET-MAD, with every mass set to 25 u, and four hydrogens on each face, which extra anions balance (two H₂O in an oxide). Restraints kept it within 21 Å, the anions apart, and each hydrogen on an anion near its face. That potential, with D3's dispersion, laid the sheet on the film and set the stack's height. Then r²SCAN+rVV10 relaxed its atoms for up to about eight steps at Γ, and r²SCAN at one other k-point lined up the sheet and the film's middle by the potentials at their atoms. The insulator's edges are medians over 6 cells of the glass alone, which PET-MAD quenched and r²SCAN relaxed. They are from PBE0 with 1/ε∞ of exact exchange, in one snapshot of PET-MAD's zero-point and 300 K vibrations. The sheet is cut from the 2H crystal, as r²SCAN+rVV10 relaxes that. Its edges are the free sheet's in HSE06, each moved as spin–orbit coupling moves r²SCAN's. The code is our DFT code, but for the crystal, the spin–orbit shifts and the glass's ε∞, which are VASP's.", "check_against_measurements": {"summary": "This method failed its check, against 20 barriers for holes by photoemission on MoS₂ and WS₂ of one or more layers. A change of insulator was 1.31 eV off (root mean square), where 0.5 was allowed and predicting no change gives 1.28. The values were 1.0 eV off, and the worst, one each of TiO₂ and ZnO, 2.5 eV. Three changes of channel on silica were 0.95 eV off, against 0.57. Six conduction edges by internal photoemission were from 0.4 eV too low to 1.4 eV too high. These figures are from before hydrogen was tethered to the anions in the melt. The channel's gap, which the barrier for electrons subtracts, is unchecked, as are the density, the permittivity and the bonds.", "properties": {}}, "caveats": ["The barriers rest on the dipoles of the film's faces, which the potential and the assumed amount of hydrogen set, and the standard errors leave that out. The potential feels no long-range field, and nothing keeps a film unpolarised. So a stack's barriers are for the film's middle, between faces whose own can differ by 2 eV. An insulator that is grown on a sheet may meet it quite differently, and its screening of the sheet's gap isn't included.", "A stack has a gap if r²SCAN gives it over 0.3 eV at its one k-point. The others are averaged in, and the mean is unsound if they are the majority.", "By our own rule, a cell is partly crystallised if its cations' strongest Bragg peak is over half a perfect crystal's. Glassy ones have 0.15 to 0.4 of it, and some lie between.", "The hybrid's gaps of these glasses can miss those of real films by about 2 eV either way. Silica's is 9.9 eV against a measured 8.9 (Afanas'ev and Stesmans, 2000).", "The quick quench leaves defects in some films, such as molecules of water, or silicon with under four anions."], "this_stack": {"electron_barrier_ev": 1.4, "hole_barrier_ev": 2.189, "r2scan_gap_at_one_k_point_ev": 2.502}, "mean_of_all_stacks": {"electron_barrier_ev": 0.721, "hole_barrier_ev": 2.868, "percent_with_a_gap": 100.0}, "partly_crystallised": false, "strongest_bragg_peak_of_the_cations": 0.233, "closest_pair_across_without_hydrogen": {"atoms": "S–O", "angstrom": 3.05}, "hydrogens_on_no_anion": 0, "oxygens_with_two_or_more_hydrogens": 1, "quench_ps": 14.4, "structure_from_learned_potential": {"lattice_angstrom": [[10.97, 0.0, 0.0], [-5.485, 9.5, 0.0], [0.0, 0.0, 27.025]], "sites_fractional": [["W", 0.1574, 0.6696, 0.0586], ["S", 0.8245, 0.3362, 0.001], ["S", 0.8241, 0.3362, 0.1166], ["W", 0.3234, 0.0028, 0.0582], ["S", 0.9909, 0.6694, 0.0008], ["S", 0.9914, 0.6703, 0.1164], ["W", 0.1578, 0.1695, 0.0586], ["S", 0.8237, 0.8355, 0.0008], ["S", 0.8245, 0.8363, 0.1167], ["W", 0.3236, 0.5016, 0.0593], ["S", 0.991, 0.1696, 0.0009], ["S", 0.9911, 0.1695, 0.1165], ["W", 0.4914, 0.837, 0.0589], ["S", 0.1582, 0.5028, 0.0012], ["S", 0.1579, 0.5038, 0.1166], ["W", 0.4913, 0.3372, 0.0591], ["S", 0.1575, 0.003, 0.0004], ["S", 0.1582, 0.0032, 0.1162], ["W", 0.6588, 0.6694, 0.059], ["S", 0.3252, 0.3369, 0.0011], ["S", 0.3245, 0.336, 0.1168], ["W", 0.8244, 0.0024, 0.0587], ["S", 0.4903, 0.6688, 0.0023], ["S", 0.4915, 0.6698, 0.1164], ["W", 0.6588, 0.1693, 0.0588], ["S", 0.3248, 0.836, 0.0008], ["S", 0.3241, 0.8378, 0.1157], ["W", 0.8242, 0.5029, 0.0588], ["S", 0.4919, 0.1706, 0.0017], ["S", 0.491, 0.1689, 0.116], ["W", 0.9909, 0.8364, 0.0585], ["S", 0.6574, 0.5029, 0.0011], ["S", 0.6575, 0.5029, 0.1169], ["W", 0.9909, 0.336, 0.0589], ["S", 0.6575, 0.0022, 0.0009], ["S", 0.6576, 0.0027, 0.1166], ["O", 0.9507, 0.1698, 0.6942], ["O", 0.8957, 0.3416, 0.7663], ["O", 0.4968, 0.2457, 0.62], ["Ta", 0.9549, 0.3406, 0.6994], ["O", 0.9749, 0.3783, 0.5317], ["Ta", 0.4852, 0.2168, 0.2838], ["O", 0.9969, 0.728, 0.6285], ["Ta", 0.4129, 0.0877, 0.4849], ["O", 0.5267, 0.7837, 0.8133], ["O", 0.3078, 0.755, 0.3374], ["Ta", 0.1597, 0.8451, 0.5839], ["O", 0.5053, 0.9697, 0.7002], ["O", 0.6993, 0.4858, 0.3771], ["O", 0.1819, 0.7748, 0.2644], ["O", 0.1195, 0.0447, 0.6867], ["O", 0.405, 0.4847, 0.6574], ["O", 0.7802, 0.0397, 0.4301], ["Ta", 0.5859, 0.6486, 0.8319], ["O", 0.5212, 0.1773, 0.4225], ["Ta", 0.55, 0.8357, 0.4916], ["O", 0.7245, 0.5093, 0.627], ["O", 0.9391, 0.1451, 0.5715], ["O", 0.3761, 0.1677, 0.8028], ["O", 0.0732, 0.9572, 0.5725], ["O", 0.0249, 0.0366, 0.3854], ["Ta", 0.9027, 0.9559, 0.5592], ["O", 0.6876, 0.3484, 0.8205], ["O", 0.4236, 0.1377, 0.7038], ["Ta", 0.6208, 0.385, 0.5718], ["O", 0.4197, 0.72, 0.7143], ["O", 0.3623, 0.7247, 0.2132], ["Ta", 0.9208, 0.979, 0.6968], ["Ta", 0.5585, 0.8828, 0.7535], ["O", 0.71, 0.9806, 0.5333], ["O", 0.7255, 0.9177, 0.729], ["O", 0.1545, 0.4503, 0.7188], ["O", 0.4925, 0.2519, 0.5209], ["O", 0.2808, 0.6362, 0.6224], ["O", 0.281, 0.8746, 0.6362], ["O", 0.0317, 0.8941, 0.8617], ["O", 0.1255, 0.8641, 0.3669], ["O", 0.4514, 0.513, 0.2311], ["O", 0.5461, 0.7524, 0.6232], ["Ta", 0.6734, 0.1382, 0.4141], ["Ta", 0.533, 0.1683, 0.8257], ["O", 0.4676, 0.0315, 0.264], ["O", 0.7583, 0.496, 0.5215], ["O", 0.7153, 0.5029, 0.731], ["O", 0.8724, 0.7419, 0.4418], ["Ta", 0.9782, 0.8418, 0.7954], ["O", 0.9466, 0.9894, 0.4894], ["O", 0.4887, 0.3679, 0.319], ["Ta", 0.2644, 0.1066, 0.7351], ["O", 0.752, 0.2197, 0.4797], ["O", 0.438, 0.6969, 0.5351], ["Ta", 0.3376, 0.4776, 0.7211], ["O", 0.4681, 0.5514, 0.7727], ["O", 0.5138, 0.9887, 0.4778], ["O", 0.5689, 0.0434, 0.7921], ["O", 0.5655, 0.5081, 0.4521], ["O", 0.0155, 0.537, 0.3631], ["O", 0.7864, 0.7557, 0.546], ["O", 0.4562, 0.7624, 0.4299], ["O", 0.506, 0.4577, 0.8565], ["O", 0.9991, 0.4148, 0.6321], ["O", 0.9556, 0.6454, 0.7998], ["Ta", 0.4261, 0.8163, 0.6479], ["O", 0.4604, 0.5769, 0.3644], ["Ta", 0.5672, 0.1436, 0.6536], ["Ta", 0.4958, 0.4397, 0.3859], ["O", 0.7943, 0.284, 0.3743], ["O", 0.2401, 0.4409, 0.5654], ["O", 0.1203, 0.6724, 0.5534], ["O", 0.3049, 0.958, 0.5368], ["Ta", 0.1071, 0.5005, 0.5765], ["Ta", 0.8594, 0.9244, 0.4259], ["O", 0.527, 0.7991, 0.2915], ["O", 0.617, 0.7155, 0.8973], ["O", 0.8897, 0.782, 0.7146], ["O", 0.4372, 0.2628, 0.2234], ["Ta", 0.5313, 0.788, 0.3634], ["O", 0.9485, 0.5353, 0.7063], ["O", 0.7144, 0.8244, 0.3728], ["O", 0.8569, 0.9214, 0.6331], ["O", 0.9712, 0.9974, 0.7713], ["Ta", 0.8081, 0.1934, 0.5413], ["O", 0.5426, 0.9936, 0.6118], ["Ta", 0.8585, 0.6228, 0.6741], ["O", 0.3195, 0.101, 0.3248], ["Ta", 0.8169, 0.4527, 0.339], ["O", 0.1669, 0.9237, 0.7678], ["O", 0.5759, 0.9839, 0.3689], ["O", 0.5026, 0.1087, 0.8911], ["O", 0.7686, 0.7267, 0.8113], ["O", 0.7434, 0.248, 0.6825], ["Ta", 0.2105, 0.0702, 0.3833], ["Ta", 0.8301, 0.474, 0.7729], ["Ta", 0.7352, 0.6371, 0.4873], ["O", 0.9143, 0.6249, 0.3014], ["O", 0.2802, 0.29, 0.738], ["O", 0.7103, 0.2534, 0.5833], ["Ta", 0.4238, 0.5712, 0.5918], ["O", 0.3194, 0.273, 0.397], ["Ta", 0.3812, 0.8353, 0.2717], ["O", 0.2462, 0.0328, 0.4478], ["O", 0.688, 0.3185, 0.2908], ["O", 0.6794, 0.7831, 0.4688], ["Ta", 0.1042, 0.714, 0.3299], ["O", 0.5281, 0.4957, 0.563], ["H", 0.2739, 0.6893, 0.1961], ["H", 0.4722, 0.5304, 0.2659], ["H", 0.4226, 0.5796, 0.2209], ["H", 0.4334, 0.3509, 0.2203], ["H", 0.4978, 0.1392, 0.9245], ["H", 0.4443, 0.3841, 0.8341], ["H", 0.5654, 0.6939, 0.9281], ["H", 0.1234, 0.9592, 0.8743]]}, "structure_after_r2scan": {"lattice_angstrom": [[10.97, 0.0, 0.0], [-5.485, 9.5, 0.0], [0.0, 0.0, 27.025]], "sites_fractional": [["W", 0.1482, 0.6857, 0.0588], ["S", 0.8151, 0.3521, 0.0008], ["S", 0.8147, 0.352, 0.1172], ["W", 0.3141, 0.0185, 0.0587], ["S", 0.9814, 0.6853, 0.0008], ["S", 0.9816, 0.6856, 0.117], ["W", 0.1484, 0.1855, 0.059], ["S", 0.8153, 0.8524, 0.0007], ["S", 0.8151, 0.8518, 0.1171], ["W", 0.3145, 0.5181, 0.0591], ["S", 0.9814, 0.1854, 0.001], ["S", 0.9815, 0.1853, 0.117], ["W", 0.4816, 0.8528, 0.059], ["S", 0.148, 0.5186, 0.001], ["S", 0.1482, 0.519, 0.1171], ["W", 0.4819, 0.3532, 0.0592], ["S", 0.1478, 0.019, 0.0006], ["S", 0.1482, 0.0188, 0.117], ["W", 0.6493, 0.6853, 0.0588], ["S", 0.315, 0.3523, 0.0009], ["S", 0.3147, 0.3519, 0.1173], ["W", 0.8147, 0.0184, 0.059], ["S", 0.481, 0.6853, 0.0016], ["S", 0.4829, 0.6855, 0.1165], ["W", 0.649, 0.1852, 0.059], ["S", 0.3148, 0.8522, 0.0006], ["S", 0.3148, 0.8533, 0.1167], ["W", 0.8148, 0.5186, 0.059], ["S", 0.4818, 0.1864, 0.0017], ["S", 0.4818, 0.1851, 0.1167], ["W", 0.9816, 0.8522, 0.0588], ["S", 0.6485, 0.5186, 0.0007], ["S", 0.6487, 0.5191, 0.1173], ["W", 0.9814, 0.3521, 0.059], ["S", 0.6485, 0.0186, 0.0008], ["S", 0.6482, 0.0186, 0.1173], ["O", 0.9576, 0.1653, 0.694], ["O", 0.9049, 0.3372, 0.7657], ["O", 0.5063, 0.2464, 0.6214], ["Ta", 0.9647, 0.3376, 0.699], ["O", 0.9854, 0.3749, 0.5304], ["Ta", 0.4817, 0.2122, 0.2837], ["O", 0.006, 0.7299, 0.6308], ["Ta", 0.4135, 0.0834, 0.485], ["O", 0.5313, 0.7709, 0.8123], ["O", 0.3075, 0.7482, 0.3386], ["Ta", 0.1668, 0.8409, 0.585], ["O", 0.5166, 0.9667, 0.7006], ["O", 0.6981, 0.4815, 0.3773], ["O", 0.1824, 0.7706, 0.2663], ["O", 0.1224, 0.0343, 0.6833], ["O", 0.4161, 0.4806, 0.6563], ["O", 0.7792, 0.0338, 0.4301], ["Ta", 0.5924, 0.6382, 0.8306], ["O", 0.5228, 0.1775, 0.423], ["Ta", 0.5526, 0.8335, 0.4916], ["O", 0.7348, 0.5083, 0.6255], ["O", 0.9444, 0.1403, 0.5709], ["O", 0.3684, 0.1516, 0.8023], ["O", 0.0799, 0.9544, 0.5724], ["O", 0.0231, 0.0308, 0.3853], ["Ta", 0.9109, 0.9528, 0.5589], ["O", 0.6853, 0.3357, 0.8162], ["O", 0.4226, 0.1259, 0.7034], ["Ta", 0.6266, 0.3796, 0.5713], ["O", 0.4308, 0.717, 0.714], ["O", 0.3615, 0.7222, 0.2131], ["Ta", 0.9266, 0.9745, 0.6962], ["Ta", 0.5665, 0.879, 0.7547], ["O", 0.7116, 0.9799, 0.5328], ["O", 0.7391, 0.9204, 0.7327], ["O", 0.1631, 0.4465, 0.718], ["O", 0.4939, 0.2466, 0.522], ["O", 0.2895, 0.6322, 0.6222], ["O", 0.2893, 0.8707, 0.6367], ["O", 0.0464, 0.8857, 0.859], ["O", 0.1261, 0.8573, 0.3694], ["O", 0.4525, 0.5129, 0.2333], ["O", 0.5556, 0.7504, 0.6226], ["Ta", 0.6719, 0.1329, 0.4143], ["Ta", 0.5286, 0.1589, 0.8258], ["O", 0.4669, 0.0281, 0.2646], ["O", 0.7629, 0.4911, 0.5204], ["O", 0.7208, 0.5008, 0.7301], ["O", 0.871, 0.7363, 0.4415], ["Ta", 0.9869, 0.8334, 0.7933], ["O", 0.9486, 0.9852, 0.4889], ["O", 0.485, 0.3595, 0.3209], ["Ta", 0.2605, 0.0891, 0.7344], ["O", 0.7572, 0.2195, 0.479], ["O", 0.4418, 0.6951, 0.5355], ["Ta", 0.3435, 0.466, 0.7199], ["O", 0.4704, 0.5394, 0.7721], ["O", 0.5176, 0.9878, 0.4758], ["O", 0.5641, 0.0301, 0.7946], ["O", 0.5656, 0.5039, 0.453], ["O", 0.0127, 0.5314, 0.3649], ["O", 0.793, 0.7529, 0.546], ["O", 0.4547, 0.755, 0.4311], ["O", 0.5109, 0.4441, 0.8534], ["O", 0.0079, 0.4094, 0.6311], ["O", 0.959, 0.6343, 0.7996], ["Ta", 0.4355, 0.812, 0.6485], ["O", 0.4569, 0.5694, 0.3653], ["Ta", 0.5727, 0.1393, 0.6547], ["Ta", 0.493, 0.433, 0.3872], ["O", 0.7914, 0.2766, 0.3733], ["O", 0.2493, 0.4357, 0.5651], ["O", 0.1261, 0.6681, 0.5549], ["O", 0.3111, 0.9531, 0.5375], ["Ta", 0.116, 0.4954, 0.5758], ["Ta", 0.858, 0.9177, 0.426], ["O", 0.5241, 0.7919, 0.2924], ["O", 0.6164, 0.6991, 0.8966], ["O", 0.8926, 0.7789, 0.7157], ["O", 0.4301, 0.2612, 0.2249], ["Ta", 0.527, 0.7805, 0.364], ["O", 0.951, 0.5276, 0.7047], ["O", 0.7104, 0.8172, 0.3736], ["O", 0.8605, 0.9176, 0.6331], ["O", 0.0017, 0.0014, 0.7705], ["Ta", 0.8147, 0.1914, 0.54], ["O", 0.5496, 0.9915, 0.6123], ["Ta", 0.8623, 0.6189, 0.6742], ["O", 0.3161, 0.096, 0.3256], ["Ta", 0.814, 0.4471, 0.3389], ["O", 0.1703, 0.9006, 0.7622], ["O", 0.5733, 0.9773, 0.3699], ["O", 0.5074, 0.1126, 0.8924], ["O", 0.7764, 0.7225, 0.8104], ["O", 0.7499, 0.2451, 0.6824], ["Ta", 0.2089, 0.0643, 0.3841], ["Ta", 0.8335, 0.4654, 0.7716], ["Ta", 0.736, 0.6315, 0.488], ["O", 0.9153, 0.6188, 0.3019], ["O", 0.282, 0.2784, 0.7351], ["O", 0.7177, 0.2526, 0.5818], ["Ta", 0.4318, 0.568, 0.5915], ["O", 0.3174, 0.2664, 0.3991], ["Ta", 0.3804, 0.8318, 0.2719], ["O", 0.2457, 0.0263, 0.4488], ["O", 0.6848, 0.3166, 0.2901], ["O", 0.6815, 0.7798, 0.4698], ["Ta", 0.1051, 0.7078, 0.3321], ["O", 0.5394, 0.4966, 0.5619], ["H", 0.2714, 0.6835, 0.1968], ["H", 0.4848, 0.5399, 0.2669], ["H", 0.4224, 0.5784, 0.2228], ["H", 0.429, 0.3515, 0.2231], ["H", 0.495, 0.1466, 0.9242], ["H", 0.4442, 0.3763, 0.8302], ["H", 0.557, 0.6882, 0.9246], ["H", 0.0999, 0.9759, 0.8746]]}, "definitions": "The barrier for holes is the channel's valence edge less the insulator's, and that for electrons is the insulator's conduction edge less the channel's. By our own rule, the glass's valence edge passes over one filled level for every 20 anions, which in oxides usually puts it 0.2 to 0.7 eV under the highest, and with nitrogen can put it further. Its conduction edge passes over up to as many empty levels that are spread over fewer than ten atoms.", "run_times": ["r²SCAN and HSE06 on the channel in our DFT code, 2 runs (3 to 12 atoms): 22 to 28 s each on 16 vCPUs (AMD EPYC, Intel Xeon).", "melt, quench and vibrations of the glass with PET-MAD, 6 runs (98 atoms): 900 to 1,981 s each on 4 vCPUs (AMD EPYC, Intel Xeon).", "r²SCAN relaxation of the glass in our DFT code, 6 runs (98 atoms): 135 to 507 s each on 16 vCPUs (AMD EPYC, Intel Xeon).", "levels of the glass in our DFT code, once with HSE06 and twice with dielectric-dependent PBE0, 6 runs (98 atoms): 205 to 414 s each on 16 vCPUs (AMD EPYC).", "melt and quench of the film with PET-MAD, 16 runs (117 atoms): 723 to 2,313 s each on 4 vCPUs (AMD EPYC, Intel Xeon).", "relaxation of the sheet on the film with PET-MAD and D3, 16 runs (153 atoms): 281 to 653 s each on 4 vCPUs (AMD EPYC, Intel Xeon).", "r²SCAN+rVV10 relaxation of the stack in our DFT code, 16 runs (153 atoms): 56 to 257 s each on 16 vCPUs (AMD EPYC, Intel Xeon)."]}